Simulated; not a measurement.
{"formula": "Na3LuI6", "space_group": "C2", "property": "relaxed structure and formation energy", "method": {"name": "r²SCAN+rVV10", "program": "our DFT code"}, "notes": ["A learned potential took the relaxation's first steps, and DFT finished it. No distortion of lower symmetry was looked for, except any that an order of spins or orbitals brings, so the crystal may be unstable against one.", "The values with spin–orbit coupling rest on a further run, with no atom moved. All the others leave it out. In our tests on six compounds, our DFT code and VASP differed by 0.01 eV per atom on average in the coupling's effect on the formation energy.", "The hull is built from a list of measured and predicted phases of these elements, in the same method. Most of those were relaxed by a learned potential and then loosely by DFT, which in a few left the potential's cell as it was.", "A label such as Na1 counts that element's sites, in the structure's order.", "The formation energy is relative to bcc Na, hcp Lu (ferromagnetic in r²SCAN+rVV10, unlike the real metal; the moments lower that metal by about 25 meV per Lu atom) and solid I₂.", "Our list of phases has no other structure of this formula, so none was compared.", "The gap of a halide in r²SCAN+rVV10 is typically 25 to 35% too narrow, by our tests.", "With spin–orbit coupling a gap in r²SCAN+rVV10 is usually too narrow, so it needn't be nearer the real one than the gap without."], "values": {"formation_energy_eV_per_atom": -1.486, "energy_above_hull_meV_per_atom": 12, "cohesive_energy_eV_per_atom": 3.16, "band_gap_eV": 3.91, "gap_is_direct": false, "least_direct_gap_eV": 3.96, "density_g_per_cm3": 4.53, "volume_Å3_per_atom": 36.87, "magnetic_order": "none", "formation_energy_with_spin_orbit_eV_per_atom": -1.469, "band_gap_with_spin_orbit_eV": 3.57, "least_direct_gap_with_spin_orbit_eV": 3.79, "dimensions_of_bonding": 3, "is_polar": true, "nearest_neighbours_Å": {"Lu–I": 2.98, "Na–I": 3.14}, "neighbours": {"Na1, Na2 and Na3": "6 I at 3.14 to 3.20 Å [NaI₆ octahedron, angles 84 to 93°]", "Lu": "6 I (2 at 2.98 and 4 at 2.99 Å) [LuI₆ octahedron]", "I1, I2 and I3": "1 Lu at 2.98 to 2.99 Å and 3 Na at 3.14 to 3.20 Å"}, "lowest_mixture_of_other_formulas": [{"formula": "NaI", "space_group": "Fm-3m", "share_of_atoms": 0.6, "formation_energy_eV_per_atom": -1.472, "structure_is_from": "the Materials Project"}, {"formula": "LuI3", "space_group": "R-3", "share_of_atoms": 0.4, "formation_energy_eV_per_atom": -1.539, "structure_is_by_analogy": true}], "energy_above_that_mixture_meV_per_atom": 12}, "structure": {"cell": {"a": 7.72, "b": 13.281, "c": 7.66, "beta": 110.14}, "sites": [["Na", "2a", 0, 0, 0], ["Na", "2a", 0, 0.3354, 0], ["Na", "2b", 0, 0.8397, 0.5], ["Lu", "2a", 0, 0.6673, 0], ["I", "4c", 0.2332, 0.6673, 0.7602], ["I", "4c", 0.2415, 0.8244, 0.2453], ["I", "4c", 0.2406, 0.5103, 0.2451]], "relaxed_in": "r²SCAN+rVV10", "before_relaxation": {"source": "a calculated one, made by putting other elements into a structure from the Materials Project or the Crystallography Open Database and relaxing it with the learned potential PET-OMat", "space_group": "C2", "cell": {"a": 7.961, "b": 13.583, "c": 7.955, "beta": 109.83}, "sites": [["Na", "2a", 0, 0, 0], ["Na", "2a", 0, 0.3343, 0], ["Na", "2b", 0, 0.8379, 0.5], ["Lu", "2a", 0, 0.6654, 0], ["I", "4c", 0.2293, 0.6689, 0.7691], ["I", "4c", 0.2292, 0.8211, 0.2366], ["I", "4c", 0.236, 0.5096, 0.2321]]}}, "notes_on_the_results": {"notes": ["Through their 6 I, Na1 and Na2 each share edges with 5 Na and 3 Lu, and corners with 2 Na (Na–I–Na 173 to 174°). Through its 6 I, Na3 shares edges with 4 Na and 2 Lu, and corners with 4 Na (Na–I–Na 173 to 174°) and 2 Lu. Through its 6 I, Lu shares edges with 8 Na, and corners with 2 Na.", "The relaxed crystal is itself among the listed phases, one built by analogy with a form of Na₃GdI₆.", "No moments survive from a start with parallel spins.", "The band gap is indirect, from Γ to the zone-boundary point k = (0, 1, 0). The least direct gap lies at the zone-boundary point k = (0, 1, 0). Here k is in the reciprocal axes of the conventional cell."], "on_the_method": {"known_error": "On compounds with a large volume per atom in our tests, it missed measured formation enthalpies by 0.06 eV per atom and volumes by 1.7% on average. Its competing phases and elements may have used any of our builds. Put on one zero, their energies agreed within 0.13 meV per atom in nine of ten, but about one magnetic run in fifty ended in another state."}}, "run_times": {"relaxation_and_ground_state": ["Our DFT code, r²SCAN+rVV10 single point, 2 runs (10 atoms, 3×3×3 k-mesh): 6 s and 35 s (spin-polarised) on 4 vCPUs.", "Our DFT code, r²SCAN+rVV10 relaxation, 2 runs (10 atoms): 17 s (3×3×3 k-mesh, 6 steps) and 21 s (5×5×5 k-mesh, 2 steps) on 16 vCPUs (Intel Xeon).", "Our DFT code, r²SCAN+rVV10 single point with band energies (10 atoms, 3×3×3 k-mesh, bands at 73 k-points): 17 s on 16 vCPUs (Intel Xeon).", "Our DFT code, r²SCAN+rVV10 single point with band energies (10 atoms, 3×3×3 k-mesh, bands at 32 k-points): 38 s on 4 vCPUs (Intel Xeon).", "Our DFT code, r²SCAN+rVV10+SOC single point with band energies, 2 runs (10 atoms, 3×3×3 k-mesh): 19 s (with a search for the band edges over many further k-points) and 24 s (bands at 10 k-points) on 16 vCPUs (Intel Xeon).", "Together these used 31 vCPU-minutes."]}}